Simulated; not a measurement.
{"formula": "BaMn3Fe3O11", "space_group": "Cmcm", "property": "refractive index and optical absorption", "method": {"name": "r²SCAN+U by independent particles, moved to HSE06's gap, without excitons, local fields, phonons or spin–orbit coupling", "program": "dft", "known_error": "We have no test on magnets, and in our tests on 54 other crystals with direct gaps over 1.2 eV, it missed the refractive index measured below the gap by 3% on average."}, "notes": ["The onsets share the error of HSE06's gap. In our tests on 44 magnetic insulators of 3d metals, HSE06 missed the measured gap, mostly an edge of absorption, by 0.7 eV on average, and was usually too wide.", "The remaining notes are on the crystal's structure and ground state.", "In our tests on oxides, the gap in r²SCAN with a U missed measured ones by 0.5 eV on average, and was about as often too wide as too narrow.", "r²SCAN+U can choose the wrong magnetic order, or give one to a crystal that really has none."], "caution": "Some of these results are doubtful; see the notes after them.", "structure": {"cell": {"a": 5.744, "b": 10.237, "c": 13.212}, "sites": [["Ba", "4c", 0, 0.1639, 0.25], ["Mn", "4a", 0, 0, 0], ["Mn", "8d", 0.25, 0.25, 0], ["Fe", "4c", 0, 0.8278, 0.25], ["Fe", "8f", 0, 0.4986, 0.6442], ["O", "4c", 0, 0.646, 0.25], ["O", "8f", 0, 0.1847, 0.5833], ["O", "8f", 0, 0.3209, 0.0779], ["O", "8g", 0.2297, 0.4254, 0.25], ["O", "16h", 0.237, 0.0911, 0.0741]], "relaxed_in": "r²SCAN+U (U = 1.7 eV on Mn and 2.5 eV on Fe)", "starting_structure": "a calculated one from the Materials Project"}, "values": {"refractive_index_at_long_wavelengths": 2.41, "electronic_permittivity": 5.79, "refractive_index_at_589_nm": 2.6, "refractive_index_at_589_nm_by_polarisation": {"along a": 2.64, "along b": 2.67, "along c": 2.49}, "birefringence_at_long_wavelengths": 0.137, "birefringence_at_589_nm": 0.177, "abbe_number": null, "onset_of_direct_absorption_at_1_per_μm_eV": 2.32, "onset_above_band_gap_eV": 0.31, "onset_of_direct_absorption_at_10_per_μm_eV": 3.4, "direct_absorption_at_589_nm_per_μm": 0.015, "efficiency_of_an_ideal_solar_cell_0.5_μm_thick_by_direct_absorption_percent": 13.3}, "ground_state": {"method": "r²SCAN+U", "program": "dft", "energy_above_hull_meV_per_atom": 0, "magnetic_order": "ferrimagnetic"}, "notes_on_the_results": {"notes": ["Every transition is moved up by 1.15 eV, which makes the least direct gap 2.09 eV, as in HSE06. The band gap in HSE06 is 2.02 eV, and without phonons nothing is absorbed between the two.", "The transition across r²SCAN+U's least direct gap, at Γ, is forbidden or nearly so: its Kane energy 2|p|²/m is under 0.01 eV. The first transition at that point whose mean Kane energy is 1 eV or more lies 1.99 eV higher.", "The polarisations' onsets lie close together: their spread, from where one reaches 1 per μm to where all do, is 0.06 eV.", "Up to 9 eV, the mean ε₂, smoothed by 0.1 eV, has peaks of 0.66 at 2.5 eV, 6.1 at 4.2 eV and 7.3 at 5.6 eV.", "Light of 589 nm lies above the direct gap, so the index there is the real part of a complex one, which we haven't tested and which can change fast with the wavelength. The mean index rises by 0.0922 from 656 to 486 nm, for an Abbe number of 17.4, which doesn't count, since the crystal absorbs at or near those wavelengths.", "Sunlight (AM1.5G) offers 14.2 mA/cm² above the band gap of 2.02 eV, of which a film 500 nm thick on a mirror, with no reflection at its front, absorbs 8.5 by direct transitions. With only the radiative loss of a perfect absorber with that gap, a film's efficiency would be 13.3%. That is as uncertain as the absorption near the edge.", "The shift exceeds the gap that it corrects, so the strength of the absorption near the edge is uncertain. Where that absorption is strong, the index is uncertain too, even at long wavelengths. In a magnet one shift for all transitions is crude, and those within an ion's own shell, which colour many such crystals, are missing.", "The remaining notes are on the crystal's structure and ground state.", "The crystal's relaxation began in space group Cmc2_1 with 36 atoms in the primitive cell, and ended within 0.03 Å of the higher symmetry of space group Cmcm."]}, "run_times": {"this_property": ["HSE06 single point with band energies (36 atoms, 24 k-points, bands at 3 k-points, spin-polarised): 79 s on 32 vCPUs (AMD EPYC).", "r²SCAN+U single point with independent-particle optics (36 atoms, 147 k-points, 336 bands, k·p interpolation between the k-points, spin-polarised): 4.6 min on 16 vCPUs (AMD EPYC).", "r²SCAN+U single point with independent-particle optics (36 atoms, 147 k-points, 1 k-point for the optics, 114 empty bands, spin-polarised): 3.9 min on 16 vCPUs (AMD EPYC).", "Together these used 3.0 vCPU-hours."]}}